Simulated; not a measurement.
{"formula": "CaCO3", "space_group": "P321", "property": "orbital make-up of the electronic states", "method": {"name": "r²SCAN, with Löwdin's projections of the states", "program": "our DFT code", "known_error": "In our tests on 61 crystals, our DFT code and VASP agreed within 0.05 eV on a centre and 1 point on a share nine times in ten, but another choice of orbitals often changes a share by 10 to 60% of itself, and typically moves a centre by 0.1 eV, or by 0.3 for an early metal's d and 0.7 for a metal's p."}, "notes": ["Our DFT code projects the states on free atoms' orbitals, made orthogonal by Löwdin's method, and our own script averages over energy, so counts and shares are approximate.", "A shell's centre is the mean energy of the middle 80% of its filled states, over all its element's atoms, and its marks are the means around their 10% and 90% points. Its count includes its share of the bonds, so a formally empty shell has one too.", "What a shell has below the lowest energy that is counted, as in the 2s bands of N, O and F, is left out, so its count can be short.", "Energies are from the valence-band top, and states are counted down to −12 eV. A shell may have gaps between its marks, so its centre is a mean and needn't be a level. Weight in a distant band can pull a mark far out, and the centre too.", "The shares of the highest filled and the lowest empty state are means over any states that are degenerate with them. Those within 0.3 eV can differ, since a flatter band nearby can outweigh that state.", "The rest of the states lies in shells that aren't named, such as most elements' outer s, or in no orbital, as between the atoms. Most metals' empty p shells aren't projected on, so their neighbours' counts and shares take in part of that weight.", "The empty d shell of Ca is projected on for the shares, and not for the counts.", "The d shell of Ca is wide enough to take in part of the neighbours' states, so its weight in the filled states can be too high.", "The remaining notes are on the crystal's structure and ground state.", "The gap in r²SCAN is typically 20 to 30% too narrow, by our tests."], "structure": {"cell": {"a": 4.978, "c": 8.618}, "sites": [["Ca", "1a", 0, 0, 0], ["Ca", "2d", "1/3", "2/3", 0.3347], ["C", "1b", 0, 0, 0.5], ["C", "2d", "1/3", "2/3", 0.8296], ["O", "3f", 0.7417, 0, 0.5], ["O", "6g", 0.077, 0.4063, 0.8297]], "relaxed_in": "r²SCAN", "starting_structure": "a calculated one from the Materials Project"}, "values": {"filled_shells": {"C 2p": {"electrons_per_atom": 1.4, "centre_eV": -5.85, "lower_mark_eV": -6.2, "upper_mark_eV": -5.4}, "O 2p": {"electrons_per_atom": 4.9, "centre_eV": -2.99, "lower_mark_eV": -6.7, "upper_mark_eV": -0.5}}, "shares_within_0.3_eV_of_the_valence_band_top_percent": {"O 2p": 96, "Ca 3d": 2, "the rest": 1}, "shares_within_0.3_eV_of_the_conduction_band_bottom_percent": {"C 2p": 44, "O 2p": 25, "Ca 3d": 21, "the rest": 10}, "shares_of_the_highest_filled_state_percent": {"O 2p": 99, "the rest": 1}, "shares_of_the_lowest_empty_state_percent": {"C 2p": 37, "Ca 3d": 19, "O 2p": 16, "the rest": 28}}, "ground_state": {"method": "r²SCAN", "program": "our DFT code", "energy_above_hull_meV_per_atom": 8, "magnetic_order": "none"}, "notes_on_the_results": {"notes": ["The remaining notes are on the crystal's structure and ground state.", "The crystal's relaxation began in space group C2 with 15 atoms in the primitive cell, and ended within 0.03 Å of the higher symmetry of space group P321.", "The crystal lies 8 meV per atom above another structure of this formula, a measured one (COD 9000965) in space group R-3c."]}, "run_times": {"this_property": ["Our DFT code, r²SCAN single point with density of states, 2 runs (15 atoms, 108 k-points, 1,183-point k-mesh for the density of states): 31 to 35 s each on 16 vCPUs (AMD EPYC).", "Of these, the runs added for the analysis of the shells (methods run: r²SCAN) used 8.3 vCPU-minutes.", "Of these, the runs added for the analysis of the band edges (methods run: r²SCAN) used 9.3 vCPU-minutes.", "A calculation may also rest on runs that weren't added for it."]}}